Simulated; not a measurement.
{"formula": "Tl2MnCrBr6", "space_group": "I4/m", "property": "band gap", "method": {"name": "HSE06, without phonons or spin–orbit coupling, but for the values that name the coupling", "program": "dft", "known_error": "In our tests on 44 magnetic insulators of 3d metals, HSE06 missed the measured gap, mostly an edge of absorption, by 0.7 eV on average, and was usually too wide."}, "notes": ["Whether the gap is direct is judged in the zone of the magnetic cell, which is twice as large as the crystal's primitive cell and folds its bands.", "Excitations within a partly filled d shell can absorb light far below this gap.", "That is with the moments along c, and is only an estimate, since a magnet's band edges may be other states in the two methods.", "The remaining notes are on the crystal's structure and ground state.", "r²SCAN+U+rVV10 can choose the wrong magnetic order, or give one to a crystal that really has none.", "With a U, an order of the d orbitals can distort a crystal far more than it really does."], "values": {"band_gap_eV": 2.72, "gap_type": "indirect", "least_direct_gap_eV": 2.78, "band_gap_with_spin_orbit_eV": 2.71, "sizes_of_the_largest_moments_within_atomic_spheres_μB": {"Mn": 4.52, "Cr": 3.58}}, "structure": {"cell": {"a": 7.151, "c": 11.214}, "sites": [["Tl", "4d", 0, 0.5, 0.25], ["Mn", "2a", 0, 0, 0], ["Cr", "2b", 0, 0, 0.5], ["Br", "4e", 0, 0, 0.2362], ["Br", "8h", 0.194, 0.3199, 0]], "relaxed_in": "r²SCAN+U+rVV10 (U = 1.7 eV on Mn and 1 eV on Cr)", "starting_structure": "a calculated one from the Alexandria database"}, "ground_state": {"method": "r²SCAN+U+rVV10", "program": "dft", "energy_above_hull_meV_per_atom": 33, "band_gap_eV": 1.33, "band_gap_with_spin_orbit_eV": 1.32, "magnetic_order": "antiferromagnetic"}, "notes_on_the_results": {"notes": ["The gap with spin–orbit coupling is HSE06's, less the 0.01 eV that the coupling takes from the gap in r²SCAN+U+rVV10 on this structure.", "The remaining notes are on the crystal's structure and ground state.", "The crystal's relaxation began in space group R-3 with 10 atoms in the primitive cell, and didn't keep that symmetry, though it ended within 0.03 Å of some that it had lacked."]}, "run_times": {"this_property": ["HSE06 single point with band energies (20 atoms, 18 k-points, bands at 6 k-points, spin-polarised): 68 s on 32 vCPUs (Intel Xeon)."]}}